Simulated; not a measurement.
{"title": "On bare MgO(100), one Mg atom takes 2 Cl and then 2 N₂H₄", "sort": "ligand addition", "process": "A model of a step in thermal atomic layer etching. Materials and reagents are varied systematically, so this pair needn't be a known or workable etch.", "surface": "bare MgO(100). The reacting atom is one of the top Mg atoms, chosen for its low coordination. It starts with 5 O as neighbours.", "notation": "Each energy is that of its equation's right side less the left, so it's negative where energy is released. What isn't in square brackets is a gas.", "series": [{"series": "On oxides, a metal atom takes 2 Cl and then 2 N₂H₄", "what_changes": "the surface", "here": "bare MgO(100)"}, {"series": "On the (100) face of a rock-salt oxide, a metal atom takes 2 Cl and then 2 N₂H₄", "what_changes": "the compound", "here": "MgO"}, {"series": "On bare MgO(100), one Mg atom takes 2 Cl and then 2 of a neutral base", "what_changes": "the ligand", "here": "N₂H₄"}, {"series": "On bare MgO(100), one Mg atom takes 2 Cl and then one N₂H₄ after another", "what_changes": "their number", "here": 2}], "method": {"slab": "The slab was cut from the bulk crystal, with 3 planes, of which the lowest is held. Its back is bare and relaxed. For this record DFT relaxed all but the 32 held atoms of the slab's 96 (Mg₄₈O₄₈), in a periodic cell of 11.87 by 11.87 Å at 90° (1.41 nm²) that is 25 Å high.", "dft": "Plane-wave PAW DFT in our DFT code, with a cutoff of 570 eV (around which the plane waves fade out), the Γ point alone, Gaussian smearing of 0.02 eV and a dipole correction. Each gas is one molecule in a box, at the same cutoff. Structures were converged on r²SCAN+rVV10's own forces, to 0.03 eV/Å unless a doubt says otherwise, by our optimiser, in which a learned potential only chooses the next point. Each energy is then a single point with a search for lower electronic states, magnetic ones included. The values in HSE06-D3(BJ), rev-vdW-DF2, RPBE and ωB97M-V are such single points on r²SCAN+rVV10's structures, and not those methods' own minima or saddles. RPBE has no dispersion term, so can put a state that dispersion binds, as it does a large adsorbed molecule, far too high.", "search": "Each changed surface was searched with the potential PET-MAD-S 1.6, learned from r²SCAN without spin, with D3(BJ) added, in 528 to 816 relaxations from random starts, short hot dynamics, ligands placed anew, hops of anions and hops of protons. Only forms in which every ligand is whole and bonded to the reacting atom, and no other metal atom has moved by over 1.6 Å, were counted. Those counts include a deeper search, from new starts and with more moves of anions, for the surface with 2 Cl and 1 N₂H₄ on its Mg atom and 2 H on its O atoms, the surface with 2 Cl and 2 N₂H₄ on its Mg atom and 2 H on its O atoms and the surface without its Mg atom and with 2 H in its place. Some of its starts had the Cl and OH where other ligands' searches had put them. The vacancy was also searched without the limit on moves, which gained 0.1 eV at most. Molecules' shapes and spins were searched with the learned potential OrbMol-v2. DFT relaxed the lowest one or few of each, and its own lowest is given. A lower form may exist.", "crystal": "The bulk crystal is MgO in the space group Fm-3m, relaxed in r²SCAN+rVV10, with a 8×8×8 mesh of k-points."}, "known_errors": ["This sort of step hasn't been checked against measurements on surfaces.", "A search with twice the effort and another seed led DFT to a form of one of the changed surfaces over 0.1 eV lower in 11 of 46 repeated cases (by up to 1.33 eV). Those repeats were made without any deeper search. On halides, slabs with 1.5 to 2.1 times the atoms changed 12 cases' energies by 0.076 eV on average (2.1% of their mean size), and by at most 0.22. VASP, on the same structures and where it found the same total moments, changed 26 cases' energies by 0.035 eV on average (1.3% of their mean size), and by at most 0.18. A finer k-mesh changed 24 cases' energies by 0.007 eV on average (0.2% of their mean size), and by at most 0.08.", "With two or more ligands on the atom, one search alone can miss a far lower form. ", "Molecules and crystals passed our check of the changes between like cases, against measured or tabulated enthalpies, which include the vibrations that these energies lack. r²SCAN+rVV10's mean errors, with their shares of the enthalpies' mean size, were 0.17 eV (5%) for 19 sublimations of halides, 0.10 eV (9%) for 13 gaseous dimers and adducts, 0.31 eV (33%) for 9 gas reactions that each exchange two to four F for Cl (half of it from InF₃ alone) and 0.33 eV (35%) for 4 reactions that form gaseous acetylacetonates. In the first two groups its values mostly lie above the enthalpies. On r²SCAN+rVV10's structures the four shares were 4, 8, 50 and 52% in HSE06-D3(BJ); 11, 10, 39 and 46% in rev-vdW-DF2; 43, 42, 41 and 53% in RPBE; 4, 5, 35 and 24% in ωB97M-V.", "Energies are electronic ones, extrapolated to no smearing, with no zero-point, thermal or entropy terms and no spin–orbit coupling. They hold for this slab and coverage, and the slab's size wasn't varied for this case.", "These are differences between minima. No barrier was calculated, nor any decomposition of the ligands, and each gas is the one written molecule, though some would condense or form larger ones."], "values": [{"quantity": "energy to take up the last ligand", "definition": "[the surface with 2 Cl and 1 N₂H₄ on its Mg atom and 2 H on its O atoms] + N₂H₄ → [the surface with 2 Cl and 2 N₂H₄ on its Mg atom and 2 H on its O atoms]", "eV": {"r²SCAN+rVV10": -1.21, "HSE06-D3(BJ)": -1.17, "rev-vdW-DF2": -1.06, "RPBE": -0.37, "ωB97M-V": -1.2}, "agreement": "The 4 methods with dispersion agree on the sign, and span 0.15 eV, or 12% of r²SCAN+rVV10's value. RPBE, without dispersion, has the same sign as r²SCAN+rVV10."}, {"quantity": "energy for the atom to leave with its ligands", "definition": "[the surface with 2 Cl and 2 N₂H₄ on its Mg atom and 2 H on its O atoms] → [the surface without its Mg atom and with 2 H in its place] + MgCl₂(N₂H₄)₂", "eV": {"r²SCAN+rVV10": 3.03, "HSE06-D3(BJ)": 3.37, "rev-vdW-DF2": 2.59, "RPBE": 0.98, "ωB97M-V": 3.01}, "agreement": "The 4 methods with dispersion agree on the sign, and span 0.78 eV, or 26% of r²SCAN+rVV10's value. RPBE, without dispersion, has the same sign as r²SCAN+rVV10."}, {"quantity": "energy of the whole removal from this site", "definition": "[the starting surface] + 2 HCl + 2 N₂H₄ → [the surface without its Mg atom and with 2 H in its place] + MgCl₂(N₂H₄)₂", "eV": {"r²SCAN+rVV10": -1.72, "HSE06-D3(BJ)": -1.38, "rev-vdW-DF2": -1.49, "RPBE": -1.16, "ωB97M-V": -1.59}, "agreement": "The 4 methods with dispersion agree on the sign, and span 0.34 eV, or 20% of r²SCAN+rVV10's value. RPBE, without dispersion, has the same sign as r²SCAN+rVV10."}, {"quantity": "energy of the whole removal from the bulk crystal", "definition": "[one Mg atom's share of the bulk crystal] + 2 HCl + 2 N₂H₄ → MgCl₂(N₂H₄)₂ + H₂O", "eV": {"r²SCAN+rVV10": -1.27, "HSE06-D3(BJ)": -1.02, "rev-vdW-DF2": -1.22, "RPBE": -1.38, "ωB97M-V": -1.2}, "agreement": "The 4 methods with dispersion agree on the sign, and span 0.25 eV, or 20% of r²SCAN+rVV10's value. RPBE, without dispersion, has the same sign as r²SCAN+rVV10."}], "notes": ["In the search for the surface with 2 Cl and 1 N₂H₄ on its Mg atom and 2 H on its O atoms, the learned potential met a form 0.69 eV below its own lowest, in which a ligand was no longer bonded to the reacting atom, and which DFT didn't calculate (DFT met a form 0.43 eV lower in which a ligand was no longer bonded to the reacting atom). That form was passed over, so the state may be metastable.", "With 2 Cl and 1 N₂H₄, the Mg atom has moved 2.4 Å from its site, and is already partly removed.", "In the search for the surface with 2 Cl and 2 N₂H₄ on its Mg atom and 2 H on its O atoms, the learned potential met a form 0.98 eV below its own lowest, in which a ligand was no longer bonded to the reacting atom, and which DFT didn't calculate. That form was passed over, so the state may be metastable.", "With 2 Cl and 2 N₂H₄, the Mg atom has moved 2.6 Å from its site, and is already partly removed."], "states": {"about": "All of these are r²SCAN+rVV10's, unless a key names another method. An atom's number is its place in the cell, and a bonded neighbour is any atom within about 1.3 times the sum of the covalent radii. A slab's gap and edges are those of the whole thin slab at its k-points, surface states and underside included, so they aren't the material's own. Where a molecule has no bound empty level, its LUMO is a state of its box. The dipole is the whole cell's, and is positive where its positive end is on top. Numbers differ from state to state. Positions are those of the reacting atom, its ligands and their bonded neighbours, or of the atoms around a vacancy, with the vacuum along +z.", "each": [{"state": "the starting surface", "formula": "Mg₄₈O₄₈", "bonded_neighbours_Å": {"Mg74": "O58 2.08, O90 2.10, O89 2.10, O85 2.10, O86 2.10"}, "bonds_that_tie_it_to_the_surface_Å": {"Mg74": [2.08, 2.1, 2.1, 2.1, 2.1]}, "bader_charges_e": {"Mg74": 1.74}, "gap_eV": {"r²SCAN+rVV10": 4.09, "HSE06-D3(BJ)": 4.89}, "band_edges_from_the_vacuum_eV": {"r²SCAN+rVV10": {"highest_filled": -5.45, "lowest_empty": -1.36}, "HSE06-D3(BJ)": {"highest_filled": -6.1, "lowest_empty": -1.22}}, "dipole_e_Å": 0.0, "positions_Å": "O58 5.91 2.96 8.12; Mg74 5.91 2.96 10.20; O85 4.43 1.48 10.24; O86 4.43 4.44 10.24; O89 7.40 1.48 10.24; O90 7.40 4.44 10.24"}, {"state": "the surface with 2 Cl and 1 N₂H₄ on its Mg atom and 2 H on its O atoms", "formula": "Mg₄₈N₂H₆O₄₈Cl₂", "other_starts_relaxed_by_dft_lie_higher_by_eV": [0.01, 0.01, 0.04, 0.13, 0.13], "bonded_neighbours_Å": {"Mg74": "O89 1.96, N101 2.19, Cl100 2.31, Cl99 2.32", "H97": "O85 0.97", "H98": "O90 0.97"}, "bonds_that_tie_it_to_the_surface_Å": {"Mg74": [1.96]}, "ligands'_bonds_to_metal_atoms_Å": ["Cl: Cl99–Mg74 2.32, Cl99–Mg78 2.66", "Cl: Cl100–Mg73 2.64, Cl100–Mg74 2.31", "N₂H₄: N101–Mg74 2.19, N102–Mg75 2.39"], "rise_from_its_starting_place_Å": 1.99, "bader_charges_e": {"Mg74": 1.72, "Cl99": -0.88, "Cl100": -0.89, "N101": -0.91, "sum over the ligands": -1.83}, "gap_eV": {"r²SCAN+rVV10": 4.15, "HSE06-D3(BJ)": 4.96}, "dipole_e_Å": -0.25}, {"state": "the surface with 2 Cl and 2 N₂H₄ on its Mg atom and 2 H on its O atoms", "formula": "Mg₄₈N₄H₁₀O₄₈Cl₂", "other_starts_relaxed_by_dft_lie_higher_by_eV": [0.3, 0.41, 0.48], "bonded_neighbours_Å": {"Mg74": "O89 1.97, N101 2.23, N107 2.26, Cl100 2.41, Cl99 2.41", "H97": "O85 0.97", "H98": "O90 0.97"}, "bonds_that_tie_it_to_the_surface_Å": {"Mg74": [1.97]}, "ligands'_bonds_to_metal_atoms_Å": ["Cl: Cl99–Mg74 2.41, Cl99–Mg78 2.83", "Cl: Cl100–Mg73 2.68, Cl100–Mg74 2.41", "N₂H₄: N101–Mg74 2.23, N102–Mg77 2.26", "N₂H₄: N107–Mg74 2.26, N108–Mg70 2.39"], "rise_from_its_starting_place_Å": 2.14, "bader_charges_e": {"Mg74": 1.73, "Cl99": -0.88, "Cl100": -0.87, "N101": -0.8, "N107": -0.89, "sum over the ligands": -1.85}, "gap_eV": {"r²SCAN+rVV10": 3.99, "HSE06-D3(BJ)": 4.75}, "band_edges_from_the_vacuum_eV": {"r²SCAN+rVV10": {"highest_filled": -5.09, "lowest_empty": -1.09}, "HSE06-D3(BJ)": {"highest_filled": -5.78, "lowest_empty": -1.03}}, "dipole_e_Å": 0.29, "positions_Å": "Mg70 2.93 3.02 10.33; Mg73 5.93 -0.13 10.28; Mg74 6.96 1.87 12.34; Mg77 8.93 -0.06 10.33; Mg78 8.98 2.95 10.28; O85 4.42 1.41 10.16; O89 7.44 1.44 10.48; O90 7.39 4.52 10.14; H97 5.10 2.07 10.35; H98 6.77 3.81 10.36; Cl99 8.36 3.74 12.93; Cl100 5.58 -0.01 12.94; N101 8.64 0.77 13.32; N102 8.83 -0.43 12.55; H103 9.42 1.38 13.15; H104 8.59 0.58 14.32; H105 9.57 -1.01 12.93; H106 7.95 -0.94 12.57; N107 5.16 3.24 12.47; N108 3.78 2.75 12.55; H109 5.38 3.77 13.30; H110 5.07 3.92 11.66; H111 3.84 1.78 12.85; H112 3.28 3.27 13.27"}, {"state": "N₂H₄", "formula": "N₂H₄", "other_starts_relaxed_by_dft_lie_higher_by_eV": [0.12], "bader_charges_e": {"N1": -0.69}}, {"state": "the surface without its Mg atom and with 2 H in its place", "formula": "Mg₄₇H₂O₄₈", "other_starts_relaxed_by_dft_lie_higher_by_eV": [0.28], "bonded_neighbours_Å": {"H96": "O84 0.97", "H97": "O89 0.97", "O89": "H97 0.97, Mg78 2.12, Mg42 2.19, Mg74 2.20, Mg77 2.20", "O84": "H96 0.97, Mg69 2.12, Mg37 2.19, Mg70 2.20, Mg73 2.20", "O58": "Mg10 2.01, Mg42 2.04, Mg37 2.04, Mg38 2.06, Mg41 2.06", "O88": "Mg76 2.01, Mg73 2.05, Mg77 2.05, Mg41 2.10", "O85": "Mg71 2.01, Mg70 2.05, Mg74 2.05, Mg38 2.10"}, "gap_eV": {"r²SCAN+rVV10": 3.96, "HSE06-D3(BJ)": 4.78}, "dipole_e_Å": 0.04, "positions_Å": "O58 5.91 2.96 8.05; O84 4.41 1.46 10.28; O85 4.33 4.55 10.27; O88 7.50 1.37 10.27; O89 7.42 4.46 10.28; H96 5.07 2.12 10.54; H97 6.75 3.80 10.54"}, {"state": "MgCl₂(N₂H₄)₂", "formula": "MgN₄H₈Cl₂", "other_starts_relaxed_by_dft_lie_higher_by_eV": [0.11], "bonded_neighbours_Å": {"Mg1": "N10 2.16, N4 2.16, Cl2 2.26, Cl3 2.26"}, "bader_charges_e": {"Mg1": 1.71, "Cl2": -0.87, "Cl3": -0.87, "N4": -0.83, "N10": -0.83}, "homo_lumo_gap_eV": {"r²SCAN+rVV10": 5.94, "HSE06-D3(BJ)": 6.29}, "positions_Å": "Mg1 8.58 7.86 7.80; Cl2 7.32 8.92 6.26; Cl3 9.94 6.08 8.04; N4 9.72 9.35 8.87; N5 10.15 8.70 10.09; H6 9.04 10.06 9.13; H7 10.49 9.80 8.39; H8 10.56 7.81 9.81; H9 10.85 9.25 10.56; N10 7.24 7.92 9.49; N11 6.72 9.26 9.52; H12 7.84 7.80 10.30; H13 6.50 7.22 9.53; H14 6.40 9.47 8.57; H15 5.93 9.33 10.15"}, {"state": "HCl", "formula": "HCl", "bonded_neighbours_Å": {"H1": "Cl2 1.28"}, "bader_charges_e": {"H1": 0.29, "Cl2": -0.29}}, {"state": "H₂O", "formula": "H₂O", "bonded_neighbours_Å": {"H1": "O2 0.96"}, "bader_charges_e": {"H1": 0.57, "O2": -1.14}}]}, "run_times": ["r²SCAN+rVV10 relaxation in our DFT code, with the learned potential PET-MAD choosing the steps, 17 runs (96 to 112 atoms): 30 to 534 s each on 16 vCPUs (AMD EPYC, Intel Xeon).", "r²SCAN+rVV10 single point in our DFT code, with a search for lower electronic states, 17 runs (96 to 112 atoms): 42 to 193 s each on 16 vCPUs (AMD EPYC, AMD EPYC 9755, Intel Xeon, Intel Xeon 6975P-C).", "search for low forms with the learned potential PET-MAD and D3(BJ), 22 runs (97 to 124 atoms): 858 to 2,985 s each on 16 vCPUs (AMD EPYC, Intel Xeon).", "search for low forms with the learned potential PET-MAD and D3(BJ) (96 atoms): 1,757 s on 32 vCPUs (AMD EPYC).", "rev-vdW-DF2 single point in our DFT code, with a search for lower electronic states, 5 runs (96 to 112 atoms): 24 to 72 s each on 16 vCPUs (AMD EPYC, Intel Xeon, Intel Xeon 6975P-C).", "RPBE single point in our DFT code, with a search for lower electronic states, 5 runs (96 to 112 atoms): 19 to 52 s each on 16 vCPUs (AMD EPYC, AMD EPYC 9755, Intel Xeon).", "HSE06-D3(BJ) single point in our DFT code, with a search for lower electronic states, 3 runs (96 to 112 atoms): 13 to 15 s each on one H100.", "ωB97M-V single point in our DFT code, with a search for lower electronic states, 3 runs (96 to 97 atoms): 21 to 29 s each on one H200.", "ωB97M-V single point in our DFT code, with a search for lower electronic states, 2 runs (106 to 112 atoms): 27 s each on one H100.", "search for a molecule's low forms with the learned potential OrbMol-v2, 4 runs (2 to 15 atoms): 8 to 86 s each on 8 vCPUs (AMD EPYC).", "r²SCAN+rVV10 relaxation of a molecule in our DFT code, with the learned potential OrbMol-v2 choosing the steps, 6 runs (2 to 15 atoms): 13 to 36 s each on 16 vCPUs (AMD EPYC).", "r²SCAN+rVV10 single point of a molecule in our DFT code, with a search for lower electronic states, 6 runs (2 to 15 atoms): 27 to 146 s each on 8 vCPUs (AMD EPYC, Intel Xeon).", "rev-vdW-DF2 single point of a molecule in our DFT code, with a search for lower electronic states, 4 runs (2 to 15 atoms): 18 to 113 s each on 8 vCPUs (AMD EPYC, Intel Xeon).", "RPBE single point of a molecule in our DFT code, with a search for lower electronic states, 4 runs (2 to 15 atoms): 9 to 52 s each on 8 vCPUs (AMD EPYC, Intel Xeon).", "HSE06-D3(BJ) single point of a molecule in our DFT code, with a search for lower electronic states, 3 runs (2 to 6 atoms): 17 to 21 s each on 8 vCPUs (AMD EPYC).", "ωB97M-V single point of a molecule in our DFT code, with a search for lower electronic states, 3 runs (2 to 6 atoms): 60 to 74 s each on 8 vCPUs (AMD EPYC).", "HSE06-D3(BJ) single point in our DFT code, with a search for lower electronic states, 2 runs (97 atoms): 15 to 19 s each on one H200.", "HSE06-D3(BJ) single point of a molecule in our DFT code, with a search for lower electronic states (15 atoms): 79 s on 16 vCPUs (Intel Xeon Platinum 8259CL).", "ωB97M-V single point of a molecule in our DFT code, with a search for lower electronic states (15 atoms): 99 s on 16 vCPUs (AMD EPYC).", "r²SCAN+rVV10 single point of the bulk crystal in our DFT code, with a search for lower electronic states (2 atoms): 5 s on 16 vCPUs (AMD EPYC).", "rev-vdW-DF2 single point of the bulk crystal in our DFT code, with a search for lower electronic states (2 atoms): 4 s on 16 vCPUs (AMD EPYC).", "RPBE single point of the bulk crystal in our DFT code, with a search for lower electronic states (2 atoms): 4 s on 16 vCPUs (AMD EPYC).", "HSE06-D3(BJ) single point of the bulk crystal in our DFT code, with a search for lower electronic states (2 atoms): 14 s on one H200.", "ωB97M-V single point of the bulk crystal in our DFT code, with a search for lower electronic states (2 atoms): 16 s on one H100."]}